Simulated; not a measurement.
{"formula": "NbMn4Ga", "space_group": "F-43m", "property": "magnetic ground state among collinear orders", "method": {"name": "r²SCAN", "program": "dft", "known_error": "On metals of V to Ni other than oxides and halides in our tests, it told rightly whether a magnet has a net moment or is an antiferromagnet in 82 of 96, made strong magnets' net moments 14% too large on average, and gave moments to 13 of 22 that have no magnetic order. Its competing phases and elements may have used any of our builds. Put on one zero, their energies agreed within 0.13 meV per atom in nine of ten, but about one magnetic run in fifty ended in another state."}, "notes": ["The moments are spins alone, and a site's is that within a sphere whose radius is about 0.4 of its atom's shortest bond.", "Plain r²SCAN's moments in the antiferromagnetic metals that we tested were about right where the measured ones are large, but 1 to 2 μB too high where those are about 2 μB or less. Plain r²SCAN also gives moments, small or large, to many metals that have no magnetic order."], "caution": "Some of these results are doubtful; see the notes after them.", "structure": {"cell": {"a": 6.862}, "sites": [["Nb", "4a", 0, 0, 0], ["Mn", "16e", 0.6236, 0.6236, 0.6236], ["Ga", "4c", 0.25, 0.25, 0.25]], "relaxed_in": "r²SCAN", "starting_structure": "a calculated one from the Alexandria database"}, "values": {"magnetic_order": "antiferromagnetic", "kind_of_order_is_decided_in_this_method": true, "net_moment_μB_per_formula_unit": 0.0, "site_moments_μB": {"Mn": [2.41, -2.41]}, "list_of_orders": [{"order": "the ground state's order (spins opposed in 2/3 of the Mn–Mn pairs at 2.40 Å, none at 2.45 Å and 2/3 at 4.20 Å)", "energy_meV_per_magnetic_atom": -179}, {"order": "spins opposed in 2/3 of the Mn–Mn pairs at 2.40 Å, 2/3 at 2.45 Å and 2/3 at 4.20 Å", "energy_meV_per_magnetic_atom": -110}, {"order": "spins opposed in 2/3 of the Mn–Mn pairs at 2.40 Å, 2/3 at 2.45 Å and 1/3 at 4.20 Å", "energy_meV_per_magnetic_atom": -99}, {"order": "Mn opposed to Nb (spins opposed in none of the Mn–Mn pairs at 2.40 Å, none at 2.45 Å, all of the Mn–Nb pairs at 2.85 Å and none of the Mn–Mn pairs at 4.20 Å) (0.8 μB on Nb)", "energy_meV_per_magnetic_atom": 0}]}, "ground_state": {"method": "r²SCAN", "program": "dft", "energy_above_hull_meV_per_atom": 163}, "notes_on_the_results": {"notes": ["By their coarse meshes of k-points, the list's energies can be several meV off.", "Spins are opposed in 2/3 of the Mn–Mn pairs at 2.40 Å and in none at 2.45 Å. The spins form (100) layers 1.7 Å apart, two up and two down.", "This is the lowest state found from 22 collinear starts. The list's distances and energies, per Mn, are from rougher runs with fewer k-points, on one structure close to the final one. With the two compared states relaxed and with the full k-points, this state lies 158 meV per Mn below the state that parallel spins led to. Some spins of a parallel start turned over by themselves, so there is no relaxed parallel state to compare with. The list leaves out further states, from −83 up.", "In its magnetic order, a distortion strains the crystal by up to 0.5% and shifts atoms by up to 0.04 Å, which is averaged out in the structure that is given."]}}